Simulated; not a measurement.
{"series": "dissociative adsorption, as the cover of the other sites changes (reaction: GaCl₃(g) → GaCl₂* + Cl*; crystal: Ge; face: (001)-2×1; at the two atoms of one dimer (bare Ge and bare Ge))", "what_changes": "the cover of the other sites", "about": "These values are gathered from the members' own records, and the series may have further members that aren't given here. A pair of members is compared in the methods that have both. The methods disagree on it if two put it in opposite orders, each by more than any stated margin, and it's otherwise too close to tell if one is within that margin. Signs are counted likewise. A percentage is null where the mean size is within the margin. Agreement between methods doesn't show that they're right.", "quantities": [{"quantity": "the reaction energy, in eV", "methods_and_checks": ["Plane-wave PAW DFT on slabs in the DFT code, with no zero-point terms. A learned potential proposed the structures, r²SCAN+rVV10 converged them, and any other method is a single point on those. This sort of step missed our check against measurements. Against 3 measured activation energies of hydrides' and HCl's sticking on Si(001) and Ge(001), with zero-point terms added and the lowest of our mechanisms for each, r²SCAN+rVV10 was off by 0.33 eV on average (98% of their mean size), and too low in each. On the same structures the error was 0.26 eV (77%) in HSE06-D3(BJ), 0.21 eV (62%) in rev-vdW-DF2, 0.19 eV (57%) in RPBE. An apparent activation energy of sticking is only a rough measure of the saddle's energy from the gas. RPBE has no dispersion term, so can put a state that dispersion binds, as it does a large adsorbed molecule, far too high. The methods' agreement is therefore also counted without it. A value “on a cluster” is a hybrid's on the slab, corrected to the named method on a cluster that is cut from it, and so isn't independent of that hybrid's."], "members": [{"member": "Cl", "note": "Its own record lists a doubt.", "r²SCAN+rVV10": -1.74, "HSE06-D3(BJ)": -1.88, "rev-vdW-DF2": -1.37, "RPBE": -0.54, "ωB97M-V on a cluster": -1.81}, {"member": "H", "r²SCAN+rVV10": -2.1, "HSE06-D3(BJ)": -2.28, "rev-vdW-DF2": -1.81, "RPBE": -1.21}], "agreement": {"margin": 0.03, "all methods but RPBE and ωB97M-V on a cluster": {"on_each_member's_sign": {"agree": 2, "disagree": 0}, "on_each_pair's_order": {"agree": 1, "disagree": 0}}, "all methods": {"on_each_member's_sign": {"agree": 2, "disagree": 0}, "on_each_pair's_order": {"agree": 1, "disagree": 0}}, "HSE06-D3(BJ) against r²SCAN+rVV10": {"on_each_member's_sign": {"agree": 2, "disagree": 0}, "on_each_pair's_order": {"agree": 1, "disagree": 0}, "mean_difference": -0.16, "mean_absolute_difference_as_percent_of_the_mean_size": 8.3, "mean_absolute_difference_in_changes_between_members_as_percent_of_their_mean_size": 11.1}, "rev-vdW-DF2 against r²SCAN+rVV10": {"on_each_member's_sign": {"agree": 2, "disagree": 0}, "on_each_pair's_order": {"agree": 1, "disagree": 0}, "mean_difference": 0.33, "mean_absolute_difference_as_percent_of_the_mean_size": 17.2, "mean_absolute_difference_in_changes_between_members_as_percent_of_their_mean_size": 22.2}, "RPBE against r²SCAN+rVV10": {"on_each_member's_sign": {"agree": 2, "disagree": 0}, "on_each_pair's_order": {"agree": 1, "disagree": 0}, "mean_difference": 1.04, "mean_absolute_difference_as_percent_of_the_mean_size": 54.4, "mean_absolute_difference_in_changes_between_members_as_percent_of_their_mean_size": 86.1}}}]}